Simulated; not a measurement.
{"formula": "CuPd2Se2", "space_group": "Ibam", "property": "electric field gradients and quadrupole couplings", "method": {"name": "r²SCAN", "program": "dft", "known_error": "In our tests on 74 crystals, 83 quadrupole couplings of various elements lay typically 10% from the measured ones, and within 25% four times in five, though small ones can be far off."}, "notes": ["The gradients are for atoms at rest. Vzz is the tensor's principal value of largest size. A coupling is the size of eQVzz/h, for the isotope's tabulated quadrupole moment Q (Stone, IAEA, INDC(NDS)-0833, 2021)."], "caution": "Some of these results are doubtful; see the notes after them.", "structure": {"cell": {"a": 6.232, "b": 10.969, "c": 4.904}, "sites": [["Cu", "4a", 0, 0, 0.25], ["Pd", "8j", 0.1298, 0.388, 0], ["Se", "8j", 0.2312, 0.147, 0]], "relaxed_in": "r²SCAN", "starting_structure": "a calculated one from the Alexandria database"}, "values": {"sites": {"Cu": {"Vzz_1e21_V_per_m2": 1.83, "asymmetry": 0.32, "Vzz_axis": "along b", "isotope": "63Cu", "quadrupole_coupling_size_MHz": 9.72, "highest_NQR_line_MHz": 4.94}, "Pd": {"Vzz_1e21_V_per_m2": null}, "Se": {"Vzz_1e21_V_per_m2": -2.0, "asymmetry": 0.4}}}, "ground_state": {"method": "r²SCAN", "program": "dft", "energy_above_hull_meV_per_atom": 120, "magnetic_order": "none"}, "notes_on_the_results": {"notes": ["In 10²¹ V/m², Vzz comes out as −3.12 (asymmetry 0.70) at Pd. That isn't given as a value, since it's what is left of large parts that cancel, on which our codes have disagreed.", "By Löwdin's projections, Cu's d orbitals hold 9.73 electrons, and dxy + dx²−y² − (dxz + dyz)/2 − dz² is +0.04, with z along the axis of Vzz. These counts move charge from anions to cations, so they compare only between sites with like neighbours, and to about 0.03 electron. A positive imbalance makes Vzz more positive, but uneven p orbitals, which aren't counted, often outweigh it.", "At Se, a coarser mesh of k-points may change the gradient by up to a quarter, or by 0.04 × 10²¹ V/m² where it is small."]}, "run_times": {"this_property": ["r²SCAN single point with electric field gradients, 2 runs (10 atoms): 17 s (2,560 k-points) and 18 s (1,080 k-points) on 16 vCPUs.", "r²SCAN single point (10 atoms, 600 k-points): 2.2 min on 4 vCPUs (Intel Xeon).", "Together these used 18 vCPU-minutes."]}}